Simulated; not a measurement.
{"title": "On fluorinated monoclinic ZrO₂(-111), with 18.0 F per nm², one Zr atom takes 1 TMEDA", "sort": "ligand addition", "process": "A model of a step in thermal atomic layer etching. Materials and reagents are varied systematically, so this pair needn't be a known or workable etch.", "surface": "fluorinated monoclinic ZrO₂(-111), with 18.0 F per nm². The reacting atom is one of the top Zr atoms, chosen for its bonds to F. As prepared it has 5 F and 3 O as neighbours, of which 1 F is terminal. But the starting surface here is a rebuilt form that a search found, 0.85 eV below the prepared one in r²SCAN+rVV10, in which the Zr atom has already come out onto the surface, 6.4 Å from its site, and has 6 F as neighbours. An O and an F have also traded sites 8 Å from that atom, which gives 0.2 eV of that gain.", "notation": "Each energy is that of its equation's right side less the left, so it's negative where energy is released. What isn't in square brackets is a gas. TMEDA is tetramethylethylenediamine.", "series": [{"series": "On fluorides and fluorinated surfaces, a metal atom takes 1 TMEDA", "what_changes": "the surface", "here": "fluorinated monoclinic ZrO₂(-111), with 18.0 F per nm²"}, {"series": "On fluorinated monoclinic ZrO₂(-111), with 18.0 F per nm², one Zr atom takes 1 of a neutral base", "what_changes": "the ligand", "here": "TMEDA"}], "method": {"slab": "The slab was cut from the bulk crystal, with 3 trilayers, of which the lowest is held. Some of the top layer's O were each exchanged for two F, at places that were sought with the learned potential PET-MAD and ranked in r²SCAN+rVV10. That layer is an oxyfluoride, with about a quarter of the F below the surface. Its back has the same ending, which is held too. For this record DFT relaxed all but the 48 held atoms of the slab's 132 (Zr₃₆O₄₈F₄₈), in a periodic cell of 11.97 by 12.18 Å at 114° (1.33 nm²) that is 30 Å high.", "dft": "Plane-wave PAW DFT in our DFT code, with a cutoff of 570 eV (around which the plane waves fade out), the Γ point alone, Gaussian smearing of 0.02 eV and a dipole correction. Each gas is one molecule in a box, at the same cutoff. Structures were converged on r²SCAN+rVV10's own forces, to 0.03 eV/Å unless a doubt says otherwise, by our optimiser, in which a learned potential only chooses the next point. Each energy is then a single point with a search for lower electronic states, magnetic ones included. The values in HSE06-D3(BJ), rev-vdW-DF2, RPBE and ωB97M-V are such single points on r²SCAN+rVV10's structures, and not those methods' own minima or saddles. RPBE has no dispersion term, so can put a state that dispersion binds, as it does a large adsorbed molecule, far too high.", "search": "Each changed surface was searched with the potential PET-MAD-S 1.6, learned from r²SCAN without spin, with D3(BJ) added, in 432 to 768 relaxations from random starts, short hot dynamics, ligands placed anew and hops of anions. Only forms in which every ligand is whole and bonded to the reacting atom, and no other metal atom has moved by over 1.6 Å, were counted. Those counts include a deeper search, from new starts and with more moves of anions, for the starting surface, the surface with 1 TMEDA on its Zr atom and the surface without its Zr atom and 4 F. The prepared surface stays the start unless DFT puts another form over 0.1 eV lower. A further search began from a form of the state before that DFT had relaxed. The vacancy was also searched without the limit on moves, which found nothing over 0.1 eV below the given form. More starts were then made from these states' forms and their relatives' (with other ligands, or more or fewer, on this slab or a like one), and most were first relaxed and ranked with a second learned potential. Such a start led DFT to the given form of [the starting surface], [the surface with 1 TMEDA on its Zr atom] and [the surface without its Zr atom and 4 F]. This record's counts and times leave out that ranking, and the starts that weren't kept. Molecules' shapes and spins were searched with the learned potential OrbMol-v2. DFT relaxed the lowest one or few of each, and its own lowest is given. A lower form may exist."}, "known_errors": ["This sort of step hasn't been checked against measurements on surfaces.", "A search with twice the effort and another seed led DFT to a form of one of the changed surfaces over 0.1 eV lower in 11 of 46 repeated cases (by up to 1.33 eV). Those repeats were made without any deeper search. On halides, slabs with 1.5 to 2.1 times the atoms changed 12 cases' energies by 0.076 eV on average (2.1% of their mean size), and by at most 0.22. VASP, on the same structures and where it found the same total moments, changed 26 cases' energies by 0.035 eV on average (1.3% of their mean size), and by at most 0.18. A finer k-mesh changed 24 cases' energies by 0.007 eV on average (0.2% of their mean size), and by at most 0.08.", "With two or more ligands on the atom, one search alone can miss a far lower form. ", "Molecules and crystals passed our check of the changes between like cases, against measured or tabulated enthalpies, which include the vibrations that these energies lack. r²SCAN+rVV10's mean errors, with their shares of the enthalpies' mean size, were 0.17 eV (5%) for 19 sublimations of halides, 0.10 eV (9%) for 13 gaseous dimers and adducts, 0.31 eV (33%) for 9 gas reactions that each exchange two to four F for Cl (half of it from InF₃ alone) and 0.33 eV (35%) for 4 reactions that form gaseous acetylacetonates. In the first two groups its values mostly lie above the enthalpies. On r²SCAN+rVV10's structures the four shares were 4, 8, 50 and 52% in HSE06-D3(BJ); 11, 10, 39 and 46% in rev-vdW-DF2; 43, 42, 41 and 53% in RPBE; 4, 5, 35 and 24% in ωB97M-V.", "Energies are electronic ones, extrapolated to no smearing, with no zero-point, thermal or entropy terms and no spin–orbit coupling. They hold for this slab and coverage, and the slab's size wasn't varied for this case.", "These are differences between minima. No barrier was calculated, nor any decomposition of the ligands, and each gas is the one written molecule, though some would condense or form larger ones."], "doubts": ["Some of these results are doubtful; see the notes after them."], "values": [{"quantity": "energy to take up the last ligand", "definition": "[the starting surface] + TMEDA → [the surface with 1 TMEDA on its Zr atom]", "eV": {"r²SCAN+rVV10": -2.96, "HSE06-D3(BJ)": -2.72, "rev-vdW-DF2": -2.38, "RPBE": 0.13, "ωB97M-V": -3.1}, "agreement": "The 4 methods with dispersion agree on the sign, and span 0.72 eV, or 24% of r²SCAN+rVV10's value. RPBE, without dispersion, has the opposite sign to r²SCAN+rVV10."}, {"quantity": "energy for the atom to leave with its ligands", "definition": "[the surface with 1 TMEDA on its Zr atom] → [the surface without its Zr atom and 4 F] + ZrF₄(TMEDA)", "eV": {"r²SCAN+rVV10": 3.58, "HSE06-D3(BJ)": 3.35, "rev-vdW-DF2": 2.72, "RPBE": -0.14, "ωB97M-V": 3.74}, "agreement": "The 4 methods with dispersion agree on the sign, and span 1.02 eV, or 28% of r²SCAN+rVV10's value. RPBE, without dispersion, has the opposite sign to r²SCAN+rVV10."}, {"quantity": "energy for the atom to leave as its plain halide", "definition": "[the starting surface] → [the surface without its Zr atom and 4 F] + ZrF₄", "eV": {"r²SCAN+rVV10": 2.66, "HSE06-D3(BJ)": 2.46, "rev-vdW-DF2": 2.09, "RPBE": 0.89, "ωB97M-V": 2.71}, "agreement": "The 4 methods with dispersion agree on the sign, and span 0.62 eV, or 23% of r²SCAN+rVV10's value. RPBE, without dispersion, has the same sign as r²SCAN+rVV10."}, {"quantity": "energy of the whole removal from this site", "definition": "[the starting surface] + TMEDA → [the surface without its Zr atom and 4 F] + ZrF₄(TMEDA)", "eV": {"r²SCAN+rVV10": 0.61, "HSE06-D3(BJ)": 0.63, "rev-vdW-DF2": 0.34, "RPBE": -0.01, "ωB97M-V": 0.63}, "agreement": "The 4 methods with dispersion agree on the sign, and span 0.29 eV, or 48% of r²SCAN+rVV10's value."}], "notes": ["With 1 TMEDA, 1 of the surface's own O has changed site. That state's energy includes this, on which the methods can differ much.", "With 1 TMEDA, the Zr atom has moved 6.5 Å from its place in the rebuilt surface."], "states": {"about": "All of these are r²SCAN+rVV10's, unless a key names another method. An atom's number is its place in the cell, and a bonded neighbour is any atom within about 1.3 times the sum of the covalent radii. A slab's gap and edges are those of the whole thin slab at its k-points, surface states and underside included, so they aren't the material's own. Where a molecule has no bound empty level, its LUMO is a state of its box. The dipole is the whole cell's, and is positive where its positive end is on top. Numbers differ from state to state. Positions are those of the reacting atom, its ligands and their bonded neighbours, or of the atoms around a vacancy, with the vacuum along +z.", "each": [{"state": "the starting surface", "formula": "Zr₃₆O₄₈F₄₈", "other_starts_relaxed_by_dft_lie_higher_by_eV": [0.19, 0.33, 0.33, 0.37, 0.37, 0.43, 0.43, 0.85], "bonded_neighbours_Å": {"Zr112": "F128 1.89, F131 1.89, F95 1.90, F124 2.22, F130 2.22, F127 2.24"}, "bonds_that_tie_it_to_the_surface_Å": {"Zr112": [2.22, 2.22, 2.24]}, "bader_charges_e": {"Zr112": 2.82}, "gap_eV": {"r²SCAN+rVV10": 4.6, "HSE06-D3(BJ)": 5.74}, "band_edges_from_the_vacuum_eV": {"r²SCAN+rVV10": {"highest_filled": -9.79, "lowest_empty": -5.18}, "HSE06-D3(BJ)": {"highest_filled": -10.65, "lowest_empty": -4.91}}, "dipole_e_Å": -0.2, "positions_Å": "F95 0.27 -3.77 18.82; Zr112 -0.48 -2.16 18.16; F124 -1.20 -0.70 16.65; F127 0.88 -2.41 16.40; F128 -1.99 -1.82 19.26; F130 -1.85 -3.40 16.92; F131 0.73 -0.84 18.77"}, {"state": "the surface with 1 TMEDA on its Zr atom", "formula": "Zr₃₆C₆H₁₆N₂O₄₈F₄₈", "other_starts_relaxed_by_dft_lie_higher_by_eV": [0.39, 0.39, 0.39, 1.29, 1.29, 1.56, 1.57, 1.58, 1.64], "bonded_neighbours_Å": {"Zr112": "F101 1.92, F132 2.08, F128 2.09, F125 2.10, F121 2.15, N138 2.43, N133 2.47, O109 2.70"}, "bonds_that_tie_it_to_the_surface_Å": {"Zr112": [2.08, 2.09, 2.1, 2.15, 2.7]}, "ligands'_bonds_to_metal_atoms_Å": ["TMEDA: N133–Zr112 2.47, N138–Zr112 2.43"], "rise_from_its_starting_place_Å": -0.64, "bader_charges_e": {"Zr112": 2.77, "N133": -1.08, "N138": -1.08, "sum over the ligands": 0.31}, "gap_eV": {"r²SCAN+rVV10": 4.5, "HSE06-D3(BJ)": 5.51}, "band_edges_from_the_vacuum_eV": {"r²SCAN+rVV10": {"highest_filled": -7.31, "lowest_empty": -2.8}, "HSE06-D3(BJ)": {"highest_filled": -8.03, "lowest_empty": -2.52}}, "dipole_e_Å": 1.53, "positions_Å": "F101 -6.37 2.44 19.16; O109 -6.23 1.49 14.92; Zr112 -5.59 1.81 17.52; F121 -4.40 3.13 16.31; F125 -6.91 3.26 16.73; F128 -4.21 0.73 16.39; F132 -7.09 0.42 17.12; N133 -5.01 -0.04 19.04; C134 -6.08 -0.19 20.05; C135 -4.82 -1.37 18.42; C136 -3.73 0.31 19.72; C137 -3.65 1.78 20.03; N138 -3.67 2.57 18.78; C139 -3.88 4.00 19.11; C140 -2.35 2.46 18.10; H141 -7.03 -0.37 19.54; H142 -5.86 -1.04 20.70; H143 -6.18 0.72 20.64; H144 -5.76 -1.72 18.01; H145 -4.48 -2.09 19.18; H146 -4.07 -1.32 17.63; H147 -2.92 0.02 19.05; H148 -3.62 -0.29 20.63; H149 -2.73 2.00 20.59; H150 -4.50 2.10 20.64; H151 -3.94 4.58 18.19; H152 -4.81 4.12 19.66; H153 -3.05 4.37 19.70; H154 -1.56 2.74 18.80; H155 -2.17 1.45 17.74; H156 -2.32 3.14 17.26"}, {"state": "TMEDA", "formula": "C₆H₁₆N₂", "bader_charges_e": {"N6": -1.03}}, {"state": "the surface without its Zr atom and 4 F", "formula": "Zr₃₅O₄₈F₄₄", "other_starts_relaxed_by_dft_lie_higher_by_eV": [0.06, 0.09, 0.1, 0.12, 0.15, 1.17, 1.21, 1.3, 1.33, 1.37], "bonded_neighbours_Å": {"F123": "Zr105 1.89", "F126": "Zr111 1.89", "F121": "Zr102 1.89", "Zr105": "F123 1.89, F99 2.23, O92 2.12, O109 2.15, O89 2.19, O86 2.23, O79 2.25", "F124": "Zr106 1.90", "Zr112": "F127 1.88, F117 2.12, F100 2.24, F114 2.41, O85 2.06, O109 2.15, O89 2.16", "Zr106": "F124 1.90, F119 2.19, O88 2.11, O108 2.13, O85 2.16, O91 2.25, O80 2.30"}, "gap_eV": {"r²SCAN+rVV10": 4.55, "HSE06-D3(BJ)": 5.69}, "dipole_e_Å": 0.01, "positions_Å": "Zr105 8.45 9.46 14.56; Zr106 14.61 13.20 14.60; Zr112 11.37 10.92 15.24; F121 5.50 10.90 16.69; F123 8.24 9.57 16.44; F124 14.81 12.93 16.47; F126 4.81 7.33 17.01"}, {"state": "ZrF₄(TMEDA)", "formula": "ZrC₆H₁₆N₂F₄", "bonded_neighbours_Å": {"Zr1": "F2 1.93, F3 1.93, F4 1.96, F5 1.96, N11 2.47, N6 2.47"}, "bader_charges_e": {"Zr1": 2.75, "F2": -0.72, "F3": -0.72, "F4": -0.74, "F5": -0.74, "N6": -1.08, "N11": -1.08}, "homo_lumo_gap_eV": {"r²SCAN+rVV10": 6.24, "HSE06-D3(BJ)": 7.18}, "positions_Å": "Zr1 10.03 7.65 8.73; F2 11.87 7.08 8.95; F3 8.81 6.16 8.72; F4 9.73 8.26 10.57; F5 10.07 7.97 6.79; N6 8.05 9.10 8.50; C7 7.04 8.71 9.50; C8 7.45 8.99 7.16; C9 8.50 10.48 8.77; C10 9.81 10.79 8.07; N11 10.92 9.95 8.57; C12 12.04 9.98 7.62; C13 11.41 10.44 9.88; H14 6.72 7.68 9.30; H15 7.47 8.75 10.49; H16 6.16 9.37 9.44; H17 6.55 9.62 7.10; H18 8.16 9.29 6.40; H19 7.18 7.96 6.98; H20 7.73 11.20 8.46; H21 8.62 10.58 9.85; H22 9.72 10.61 7.00; H23 10.06 11.86 8.21; H24 12.84 9.34 7.99; H25 12.41 11.00 7.50; H26 11.70 9.60 6.66; H27 10.60 10.45 10.61; H28 11.84 11.44 9.77; H29 12.17 9.75 10.24"}, {"state": "ZrF₄", "formula": "ZrF₄", "bonded_neighbours_Å": {"Zr1": "F5 1.90, F3 1.90, F2 1.90, F4 1.90"}, "bader_charges_e": {"Zr1": 2.75, "F5": -0.69}}]}, "notes_on_the_results": {"doubts": ["In the surface with 1 TMEDA on its Zr atom, 4 atoms that lay over 6 Å from the site have moved by over 0.9 Å, so its energy includes a wider rearrangement, and may depend on the cell."]}, "run_times": ["r²SCAN+rVV10 relaxation in our DFT code, with the learned potential PET-MAD choosing the steps, 40 runs (127 to 156 atoms): 41 to 666 s each on 16 vCPUs (AMD EPYC, AMD EPYC 9755, Intel Xeon).", "r²SCAN+rVV10 single point in our DFT code, with a search for lower electronic states, 40 runs (127 to 156 atoms): 79 to 441 s each on 16 vCPUs (AMD EPYC, AMD EPYC 9755, Intel Xeon).", "search for low forms with the learned potential PET-MAD and D3(BJ), 9 runs (127 to 156 atoms): 1,264 to 5,855 s each on 16 vCPUs (AMD EPYC, Intel Xeon).", "search for low forms with the learned potential PET-MAD and D3(BJ), 2 runs (132 atoms): 2,909 to 4,368 s each on 32 vCPUs (AMD EPYC, Intel Xeon).", "rev-vdW-DF2 single point in our DFT code, with a search for lower electronic states, 4 runs (127 to 156 atoms): 92 to 159 s each on 16 vCPUs (AMD EPYC 9755).", "RPBE single point in our DFT code, with a search for lower electronic states, 4 runs (127 to 156 atoms): 79 to 113 s each on 16 vCPUs (AMD EPYC 9755).", "HSE06-D3(BJ) single point in our DFT code, with a search for lower electronic states, 4 runs (127 to 156 atoms): 18 to 24 s each on one H100.", "ωB97M-V single point in our DFT code, with a search for lower electronic states, 4 runs (127 to 156 atoms): 46 to 65 s each on one H100.", "search for a molecule's low forms with the learned potential OrbMol-v2, 3 runs (5 to 29 atoms): 13 to 72 s each on 8 vCPUs (AMD EPYC, Intel Xeon).", "r²SCAN+rVV10 relaxation of a molecule in our DFT code, with the learned potential OrbMol-v2 choosing the steps, 3 runs (5 to 29 atoms): 17 to 54 s each on 16 vCPUs (AMD EPYC).", "r²SCAN+rVV10 single point of a molecule in our DFT code, with a search for lower electronic states, 2 runs (5 to 24 atoms): 44 to 62 s each on 8 vCPUs (AMD EPYC).", "rev-vdW-DF2 single point of a molecule in our DFT code, with a search for lower electronic states, 2 runs (5 to 24 atoms): 20 to 32 s each on 8 vCPUs (AMD EPYC).", "RPBE single point of a molecule in our DFT code, with a search for lower electronic states, 2 runs (5 to 24 atoms): 12 to 18 s each on 8 vCPUs (AMD EPYC).", "HSE06-D3(BJ) single point of a molecule in our DFT code, with a search for lower electronic states, 2 runs (5 to 24 atoms): 12 to 14 s each on one H200.", "ωB97M-V single point of a molecule in our DFT code, with a search for lower electronic states, 2 runs (5 to 24 atoms): 14 to 26 s each on one H200.", "r²SCAN+rVV10 single point of a molecule in our DFT code, with a search for lower electronic states (29 atoms): 108 s on 16 vCPUs (Intel Xeon).", "rev-vdW-DF2 single point of a molecule in our DFT code, with a search for lower electronic states (29 atoms): 64 s on 16 vCPUs (Intel Xeon).", "RPBE single point of a molecule in our DFT code, with a search for lower electronic states (29 atoms): 35 s on 16 vCPUs (AMD EPYC 9755).", "HSE06-D3(BJ) single point of a molecule in our DFT code, with a search for lower electronic states (29 atoms): 110 s on 16 vCPUs (Intel Xeon).", "ωB97M-V single point of a molecule in our DFT code, with a search for lower electronic states (29 atoms): 408 s on 16 vCPUs (Intel Xeon)."]}